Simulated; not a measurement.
{"material": "amorphous SiO₂/largely crystalline HfO₂ with an oxide layer of 75% Th and 25% Mo", "family": "dipole layers between amorphous silica and largely crystalline hafnia", "design": {"dopant": "Mo", "codopant": "Th", "share": 75}, "added_cations_1e14_per_cm2": {"Mo": 1.81, "Th": 5.44}, "method": "Learned potentials made this structure. NEP89 quenched the two films, and PET-MAD relaxed them, and then, with every mass set to 25 u, melted the middle of the stack at 5000 K, held it at 3200 K for 4.5 ps, cooled it to 1400 K in 9 ps and then to 100 K, and relaxed it. r²SCAN at 500 eV (PAW, Γ point, dipole correction) then relaxed it for up to 12 steps, towards 0.12 eV/Å. Atoms tagged 0 stayed where the potentials put them, and those tagged 2 moved as one body. The undoped stacks' and crystalline oxides' values were calculated beforehand in the DFT code, with the same PAW files. A threshold shift is the vacuum step of a blank, which is the same stack with a layer of HfO₂, less this stack's.", "check_against_measurements": "This method missed its check: for six elements, differences between mean shifts were 0.32 V off, where 0.25 was allowed and predicting no change gives 0.44. That supports a large change's direction, and not its size. The other quantities are unchecked. No measured shift was compared for Mo. No measured shift was compared for Th.", "limits": "There is no silicon channel, gate metal or fixed charge, and the layer was put at the interface by hand. The potentials have no explicit long-range electrostatics. PET-MAD's energies favour large dipoles more than r²SCAN's do, so it probably exaggerates differences between layers. The slab's free faces can set its gap. The melt's height is fixed by an assumed volume for each oxide, which the added thickness mostly repeats.", "note": "This is one small glass. Its step scatters from glass to glass by 0.6 to 1.2 V, depending on the layer, so only the mean of many is a prediction. A state's shares are as the DFT code divides it among the atoms, and another division would give other shares.", "zero_of_the_shifts": "The blank only adds HfO₂ to HfO₂, which should shift nothing, yet its vacuum step lies 0.26 ± 0.05 V from that of the stack with no layer, for an unknown cause. So the zero of these shifts is unsure by about that much, and those from the blank were mostly more negative than the measured ones.", "threshold_shift_of_all_cells_V": {"mean": -0.302, "standard_error": 0.068, "cells": 125, "mean_from_the_stack_with_no_layer": -0.033}, "r2SCAN": {"vacuum_step_hafnia_less_silica_eV": -0.771, "slab_gap_eV": 2.484, "highest_filled_state_shares": {"Si": 0.0, "O": 0.96, "Hf": 0.04, "Th": 0.0, "Mo": 0.0}, "lowest_empty_state_shares": {"Si": 0.0, "O": 0.38, "Hf": 0.01, "Th": 0.04, "Mo": 0.57}, "threshold_shift_V": -1.204, "largest_force_left_eV_per_angstrom": 0.093, "dopants": {"Mo": {"effective_coordination_number": 4.53, "oxygen_bond_angstrom": 1.843, "share_of_its_oxygens_on_Si": 0.1, "share_of_its_oxygens_on_Hf": 0.3}, "Th": {"effective_coordination_number": 6.01, "oxygen_bond_angstrom": 2.36, "share_of_its_oxygens_on_Si": 0.1, "share_of_its_oxygens_on_Hf": 0.69}}, "Si_O_Si_bridges": 45, "oxygens_on_one_Si": 6, "O_O_bonds": 0}, "structure_from_the_learned_potentials": {"cell_angstrom": [10.5, 10.5, 30.0], "elements": "Si Si O O O Si O Si Si O O Si O O Si O O O O O O Si O O Si Si Si Si O O O Si O O O O Si O Si O O O O O Si O O O Si O O Si O Si O O Si O O O Si O Si O O O O O Si O Si O O O O Hf O Hf O Hf O O Hf O Hf Hf O O Hf O O O Hf O Hf O Hf O O O Hf O Hf O Hf Hf O Hf O O O O O O O O O O O O Hf O O O O Hf Hf O O Hf O O O Hf Hf Hf O Hf O O Hf O O O O O O O O O O O Th O O O O Th O Mo O O Th Th Th O O O Mo Th", "tags": "01101100010001111011011010111101100111011111110010010011101000001100010021211111222212222112121221111122111221211121212122121212122221222111221111111111111111111111111111", "positions_angstrom": [[5.265, 9.789, 6.189], [7.57, 5.754, 9.242], [1.075, 6.54, 13.241], [4.364, 3.748, 6.594], [8.572, 5.092, 10.345], [1.231, 5.01, 12.802], [2.082, 4.79, 7.244], [4.171, 7.804, 8.202], [0.012, 1.104, 6.916], [3.694, 10.17, 11.968], [4.382, 6.175, 7.922], [0.307, 8.926, 5.924], [2.952, 1.602, 7.399], [9.488, 1.614, 13.123], [9.033, 9.01, 11.113], [8.719, 6.073, 17.178], [6.901, 6.275, 12.627], [5.263, 8.869, 7.567], [7.578, 3.824, 13.348], [9.754, 2.597, 10.62], [6.665, 4.502, 8.715], [3.745, 8.618, 11.306], [1.792, 2.928, 9.152], [0.81, 10.486, 6.028], [10.023, 1.343, 11.645], [8.231, 9.89, 6.161], [1.032, 8.044, 12.749], [6.523, 7.413, 11.573], [2.769, 4.784, 12.325], [1.12, 0.894, 11.748], [0.596, 0.721, 8.414], [6.445, 2.966, 12.54], [0.976, 4.24, 14.204], [3.448, 6.298, 5.553], [4.139, 8.991, 5.263], [7.538, 8.673, 11.646], [2.69, 0.846, 11.389], [6.6, 2.855, 10.914], [2.056, 1.378, 8.732], [2.259, 8.144, 11.7], [9.305, 8.25, 9.726], [2.09, 2.005, 17.249], [6.596, 6.784, 10.07], [5.078, 3.793, 12.834], [9.917, 4.184, 10.291], [3.36, 2.247, 11.732], [1.498, 8.148, 5.133], [10.365, 4.466, 8.721], [7.613, 5.432, 13.792], [6.758, 9.815, 5.503], [2.825, 8.132, 7.344], [5.782, 3.476, 9.622], [8.307, 6.558, 8.014], [2.994, 7.885, 5.736], [3.94, 8.263, 9.738], [2.833, 0.514, 9.81], [3.861, 3.78, 11.76], [8.932, 0.849, 6.553], [10.117, 8.376, 12.097], [9.318, 9.075, 5.235], [3.603, 5.219, 6.814], [0.397, 2.699, 6.806], [4.455, 2.186, 7.201], [5.073, 0.924, 6.364], [4.469, 4.183, 10.304], [0.368, 4.723, 11.473], [5.297, 2.321, 8.6], [10.45, 8.149, 7.343], [1.056, 3.74, 7.914], [5.042, 7.946, 11.994], [9.045, 8.014, 8.172], [8.076, 9.159, 7.594], [2.138, 5.666, 24.807], [3.436, 2.025, 14.63], [9.133, 5.666, 24.803], [6.357, 1.087, 17.777], [6.469, 6.119, 18.21], [3.872, 8.696, 20.752], [10.057, 4.391, 18.818], [7.44, 2.971, 20.646], [9.126, 2.857, 24.863], [2.132, 0.416, 24.813], [0.384, 1.708, 24.441], [0.388, 0.454, 22.857], [0.32, 4.61, 20.629], [9.14, 9.545, 23.343], [9.138, 0.417, 24.815], [0.383, 3.18, 23.055], [3.885, 6.956, 24.439], [1.078, 8.99, 14.069], [4.219, 6.91, 20.201], [5.635, 8.106, 24.866], [7.505, 9.611, 20.291], [5.631, 0.416, 24.799], [3.092, 0.691, 18.361], [7.393, 0.449, 22.857], [2.136, 4.294, 23.336], [8.865, 4.433, 21.173], [4.845, 7.681, 16.896], [10.455, 6.521, 19.926], [8.498, 5.823, 19.148], [5.699, 9.411, 21.182], [9.13, 4.291, 23.337], [7.371, 5.702, 22.857], [10.176, 5.335, 15.675], [3.786, 3.046, 20.506], [0.969, 4.234, 16.748], [5.628, 4.296, 23.34], [2.138, 2.858, 24.864], [3.284, 9.274, 18.972], [2.135, 8.108, 24.865], [10.313, 2.324, 20.252], [10.338, 0.336, 15.74], [9.35, 9.887, 21.062], [7.39, 8.426, 23.054], [0.835, 0.058, 18.806], [5.63, 5.664, 24.818], [6.625, 9.663, 18.422], [3.873, 0.447, 22.852], [3.88, 8.81, 14.663], [5.636, 9.538, 23.336], [5.628, 2.856, 24.864], [1.973, 9.35, 21.212], [3.886, 8.423, 23.046], [8.858, 3.692, 16.056], [3.88, 1.707, 24.433], [4.367, 5.998, 18.437], [3.882, 3.17, 23.038], [7.446, 3.891, 18.879], [7.384, 6.956, 24.441], [0.388, 8.426, 23.044], [0.39, 5.704, 22.852], [7.378, 3.176, 23.044], [0.626, 0.563, 20.75], [0.388, 6.96, 24.435], [2.137, 9.544, 23.338], [3.889, 5.7, 22.855], [6.816, 4.475, 16.805], [2.136, 4.096, 21.235], [6.813, 10.384, 15.792], [7.381, 1.71, 24.435], [9.14, 8.106, 24.867], [2.973, 6.297, 15.227], [8.044, 7.803, 19.433], [1.982, 9.091, 16.621], [6.349, 2.548, 16.249], [9.606, 8.849, 17.373], [2.602, 6.806, 17.811], [0.416, 7.202, 16.042], [6.818, 5.675, 15.19], [9.216, 0.096, 10.985], [5.66, 3.613, 21.169], [8.298, 1.656, 14.997], [9.138, 5.788, 14.021], [3.578, 4.307, 19.075], [4.784, 4.665, 16.796], [8.812, 8.682, 14.886], [10.367, 2.36, 17.822], [6.455, 1.545, 13.327], [3.251, 7.818, 16.011], [7.306, 1.158, 19.87], [8.411, 1.353, 17.398], [2.898, 3.74, 15.839], [0.993, 8.168, 18.625], [4.819, 0.425, 14.644], [2.504, 1.466, 20.272], [4.747, 1.762, 19.045], [4.514, 0.442, 16.885], [10.369, 9.04, 15.57], [7.341, 8.127, 16.994]]}, "structure_after_r2SCAN": {"cell_angstrom": [10.5, 10.5, 30.0], "elements": "Si Si O O O Si O Si Si O O Si O O Si O O O O O O Si O O Si Si Si Si O O O Si O O O O Si O Si O O O O O Si O O O Si O O Si O Si O O Si O O O Si O Si O O O O O Si O Si O O O O Hf O Hf O Hf O O Hf O Hf Hf O O Hf O O O Hf O Hf O Hf O O O Hf O Hf O Hf Hf O Hf O O O O O O O O O O O O Hf O O O O Hf Hf O O Hf O O O Hf Hf Hf O Hf O O Hf O O O O O O O O O O O Th O O O O Th O Mo O O Th Th Th O O O Mo Th", "tags": "01101100010001111011011010111101100111011111110010010011101000001100010021211111222212222112121221111122111221211121212122121212122221222111221111111111111111111111111111", "positions_angstrom": [[5.265, 9.789, 6.189], [7.586, 5.743, 9.249], [1.151, 6.54, 13.198], [4.364, 3.748, 6.594], [8.59, 5.081, 10.351], [1.332, 5.021, 12.739], [2.082, 4.79, 7.244], [4.171, 7.804, 8.202], [0.012, 1.104, 6.916], [3.765, 10.186, 11.939], [4.382, 6.175, 7.922], [0.307, 8.926, 5.924], [2.952, 1.602, 7.399], [9.579, 1.554, 13.095], [9.091, 9.016, 11.1], [8.966, 5.91, 17.156], [6.968, 6.296, 12.677], [5.263, 8.869, 7.567], [7.631, 3.795, 13.286], [9.797, 2.604, 10.625], [6.665, 4.502, 8.715], [3.811, 8.627, 11.3], [1.797, 2.928, 9.145], [0.81, 10.486, 6.028], [10.081, 1.322, 11.601], [8.231, 9.89, 6.161], [1.109, 8.05, 12.726], [6.596, 7.413, 11.597], [2.87, 4.854, 12.243], [1.166, 0.857, 11.699], [0.596, 0.721, 8.414], [6.496, 2.904, 12.534], [1.131, 4.187, 14.106], [3.448, 6.298, 5.553], [4.139, 8.991, 5.263], [7.608, 8.677, 11.666], [2.74, 0.847, 11.367], [6.627, 2.806, 10.898], [2.056, 1.378, 8.732], [2.326, 8.158, 11.671], [9.327, 8.23, 9.722], [2.316, 1.894, 17.268], [6.64, 6.778, 10.097], [5.121, 3.729, 12.828], [9.946, 4.188, 10.294], [3.343, 2.281, 11.687], [1.498, 8.148, 5.133], [10.365, 4.466, 8.721], [7.726, 5.38, 13.764], [6.758, 9.815, 5.503], [2.825, 8.132, 7.344], [5.817, 3.455, 9.622], [8.307, 6.558, 8.014], [2.994, 7.885, 5.736], [3.986, 8.265, 9.733], [2.87, 0.519, 9.786], [3.92, 3.782, 11.739], [8.932, 0.849, 6.553], [10.202, 8.426, 12.078], [9.318, 9.075, 5.235], [3.603, 5.219, 6.814], [0.397, 2.699, 6.806], [4.455, 2.186, 7.201], [5.073, 0.924, 6.364], [4.528, 4.194, 10.294], [0.448, 4.746, 11.418], [5.297, 2.321, 8.6], [10.45, 8.149, 7.343], [1.056, 3.74, 7.914], [5.114, 7.965, 11.988], [9.045, 8.014, 8.172], [8.076, 9.159, 7.594], [2.415, 5.397, 24.774], [3.612, 1.877, 14.588], [9.41, 5.397, 24.771], [6.552, 0.916, 17.77], [6.682, 5.941, 18.172], [4.146, 8.527, 20.713], [10.317, 4.224, 18.805], [7.717, 2.78, 20.6], [9.404, 2.587, 24.83], [2.409, 0.146, 24.78], [0.662, 1.438, 24.408], [0.666, 0.185, 22.825], [0.582, 4.445, 20.619], [9.417, 9.276, 23.311], [9.415, 0.148, 24.782], [0.661, 2.911, 23.022], [4.163, 6.686, 24.406], [1.21, 8.988, 14.042], [4.438, 6.742, 20.161], [5.912, 7.836, 24.834], [7.773, 9.421, 20.243], [5.908, 0.146, 24.767], [3.302, 0.535, 18.356], [7.67, 0.179, 22.824], [2.413, 4.024, 23.303], [9.14, 4.198, 21.16], [5.044, 7.511, 16.817], [10.695, 6.344, 19.924], [8.76, 5.643, 19.109], [5.99, 9.18, 21.149], [9.408, 4.022, 23.305], [7.648, 5.433, 22.824], [10.333, 5.192, 15.587], [4.06, 2.867, 20.491], [1.103, 4.046, 16.639], [5.906, 4.026, 23.307], [2.415, 2.589, 24.831], [3.575, 9.116, 18.94], [2.413, 7.839, 24.832], [10.536, 2.109, 20.211], [10.518, 0.25, 15.77], [9.633, 9.668, 21.001], [7.667, 8.157, 23.022], [1.117, -0.116, 18.8], [5.908, 5.394, 24.785], [6.884, 9.491, 18.372], [4.15, 0.177, 22.819], [3.951, 8.654, 14.638], [5.913, 9.268, 23.303], [5.905, 2.587, 24.831], [2.228, 9.121, 21.175], [4.164, 8.153, 23.014], [8.999, 3.529, 15.97], [4.158, 1.437, 24.4], [4.59, 5.845, 18.39], [4.16, 2.901, 23.006], [7.7, 3.712, 18.837], [7.662, 6.686, 24.408], [0.666, 8.157, 23.012], [0.667, 5.434, 22.819], [7.655, 2.907, 23.012], [0.894, 0.389, 20.741], [0.665, 6.69, 24.402], [2.414, 9.275, 23.305], [4.167, 5.43, 22.823], [7.009, 4.307, 16.777], [2.39, 3.88, 21.206], [6.968, 10.227, 15.713], [7.658, 1.44, 24.402], [9.418, 7.836, 24.834], [3.187, 6.094, 15.181], [8.28, 7.612, 19.384], [2.133, 8.907, 16.627], [6.522, 2.38, 16.248], [9.84, 8.698, 17.392], [2.804, 6.635, 17.773], [0.583, 7.05, 15.92], [7.012, 5.598, 15.214], [9.255, 0.1, 10.918], [5.938, 3.405, 21.143], [8.445, 1.47, 14.986], [9.268, 5.686, 13.95], [3.872, 4.151, 19.077], [4.98, 4.512, 16.755], [9.019, 8.584, 14.916], [10.563, 2.199, 17.793], [6.538, 1.48, 13.307], [3.425, 7.615, 15.985], [7.549, 0.966, 19.855], [8.596, 1.199, 17.371], [3.075, 3.598, 15.8], [1.22, 8.02, 18.646], [4.964, 0.261, 14.645], [2.767, 1.28, 20.294], [4.989, 1.586, 19.049], [4.701, 0.295, 16.879], [10.588, 8.935, 15.596], [7.578, 7.948, 16.943]]}, "run_times": ["melt and quench of 2 cells with the learned potential PET-MAD, 64 runs (170 atoms): 2,316 to 6,025 s each on 4 vCPUs (AMD EPYC, Intel Xeon).", "r²SCAN relaxation, 127 runs (170 atoms): 137 to 1,621 s each on 16 vCPUs (AMD EPYC, Intel Xeon).", "HSE06 single point, 4 runs (170 atoms): 528 to 2,302 s each on 16 vCPUs (AMD EPYC, Intel Xeon)."]}